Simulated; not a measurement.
{"formula": "CsPbCl3", "space_group": "Pm-3m", "property": "Seebeck coefficient against doping and temperature", "of": {"carriers": "holes"}, "method": {"name": "Boltzmann equation at a constant relaxation time, on r²SCAN's bands with spin–orbit coupling and without rVV10", "program": "The DFT code and BoltzTraP2 26.3.1", "known_error": "In our only tests with gaps over 1 eV in r²SCAN, on three oxides and TiCoSb, whose gaps reach 2.2 eV, it fell short of all 14 measured coefficients, typically by a third."}, "notes": ["BoltzTraP2 interpolated the bands from 43 k-points that symmetry leaves distinct, and misses further points near the edges by about 1 meV.", "Each mass is that of one parabolic band with as many holes and the same conductivity or Seebeck coefficient.", "While one sign of carrier conducts, the coefficient depends on how the relaxation time changes with energy, and not on its length. The second set of values has scattering in proportion to the density of states, which in doped crystals missed measurements by more, nearly always falling short, and sometimes had the wrong sign.", "Doping only moves the Fermi level in the static crystal's bands, which is crude at 10²¹ per cm³. Phonon drag and polarons are left out, and whether the crystal can be so doped or so heated isn't calculated.", "The remaining notes are on the crystal's structure and ground state.", "A real form can lie above another if it is made at high pressure or temperature. DFT can also misrank two forms, as r²SCAN puts rutile above anatase, and hcp Co above bcc.", "Without spin–orbit coupling, the gap in r²SCAN+rVV10 of a halide of Tl or Pb is typically about 10% too narrow.", "With spin–orbit coupling a gap in r²SCAN+rVV10 is usually too narrow, so it needn't be nearer the real one than the gap without."], "caution": "Some of these results are doubtful; see the notes after them.", "structure": {"cell": {"a": 5.627}, "sites": [["Cs", "1a", 0, 0, 0], ["Pb", "1b", 0.5, 0.5, 0.5], ["Cl", "3c", 0, 0.5, 0.5]], "relaxed_in": "r²SCAN+rVV10", "starting_structure": "a calculated one from the Materials Project"}, "values": {"net_doping_per_cm3": [1e+18, 1e+19, 1e+20, 1e+21], "seebeck_coefficient_microvolt_per_K": {"300 K": [269, 105, 31, null], "600 K": [363, 180, 63, null], "900 K": [423, 234, 96, null]}, "seebeck_coefficient_with_scattering_by_density_of_states_microvolt_per_K": {"300 K": [216, 64, 6, null], "600 K": [302, 122, 16, null], "900 K": [355, 167, 30, null]}, "conductivity_over_relaxation_time_1e18_per_ohm_m_s": {"300 K": [0.15, 1.4, 9.8, null], "600 K": [0.14, 1.3, 9.6, null], "900 K": [0.12, 1.2, 9.2, null]}, "undoped_seebeck_coefficient_microvolt_per_K": {"600 K": 67, "900 K": 48}, "undoped_seebeck_coefficient_with_scattering_by_density_of_states_microvolt_per_K": {"600 K": 162, "900 K": 118}, "undoped_conductivity_over_relaxation_time_1e18_per_ohm_m_s": {"600 K": 5.2e-05, "900 K": 0.003}, "undoped_carriers_of_each_sign_per_cm3": {"600 K": 200000000000000.0, "900 K": 1.3e+16}, "fermi_level_below_the_valence_band_top_eV": {"300 K": [-0.01, 0.08, 0.35, null], "600 K": [-0.09, 0.06, 0.33, null], "900 K": [-0.19, 0.01, 0.31, null]}, "conductivity_mass_in_electron_masses": {"300 K": [0.18, 0.2, 0.29, null], "600 K": [0.21, 0.22, 0.29, null], "900 K": [0.23, 0.24, 0.31, null]}, "seebeck_mass_in_electron_masses": {"300 K": [0.17, 0.18, 0.22, null], "600 K": [0.18, 0.19, 0.23, null], "900 K": [0.19, 0.2, 0.25, null]}, "highest_power_factor_over_relaxation_time_1e10_W_per_m_K2_s": {"300 K": 1.6, "600 K": 4.4, "900 K": 9.3}, "doping_at_that_power_factor_per_cm3": {"300 K": 6e+18, "600 K": 2e+19, "900 K": 2e+20}, "seebeck_coefficient_at_that_power_factor_microvolt_per_K": {"300 K": 135, "600 K": 134, "900 K": 73}, "with_a_coefficient_of_at_least_100_microvolt_per_K": {"highest_power_factor_over_relaxation_time_1e10_W_per_m_K2_s": {"900 K": 8.4}, "doping_at_that_power_factor_per_cm3": {"900 K": 9e+19}, "seebeck_coefficient_at_that_power_factor_microvolt_per_K": {"900 K": 100}}, "gap_of_these_bands_eV": 1.07}, "ground_state": {"method": "r²SCAN+rVV10", "program": "dft", "energy_above_hull_meV_per_atom": 27, "magnetic_order": "none"}, "notes_on_the_results": {"notes": ["The bands have a gap of 1.07 eV, against a gap of 2.35 eV without spin–orbit coupling.", "Within 0.3 eV of their top, the valence bands have maxima at R (one valley). Valleys with a barrier of under 15 meV between them count as one.", "The undoped values hang on the gap, and the coefficient above all on the assumption that electrons and holes have the same relaxation time. At 600 and 900 K they hold only for a perfect crystal, since a real one's defects can outnumber so few carriers. At 300 K the gap is too wide for the sums to give them.", "A null Seebeck coefficient at one doping is where the Fermi level would lie over 0.5 eV beyond the gap, which wasn't calculated.", "The highest power factor is sought among the dopings of 10¹⁷ to 10²¹ per cm³ that give the coefficient the carriers' own sign, and leave the Fermi level within 0.5 eV of the gap. At 900 K it is still rising at one of those limits. At 900 K its coefficient is under 100 μV/K in size, so the carriers' own conduction of heat would leave a poor thermoelectric.", "The remaining notes are on the crystal's structure and ground state.", "Another structure of this formula, one built by analogy with a form of CsPbBr₃, in space group Pnma, lies 17 meV per atom below the crystal."]}, "run_times": {"this_property": ["r²SCAN single point, 2 runs (5 atoms): 5 s (54 k-points) and 6 s (256 k-points) on 4 vCPUs (AMD EPYC).", "r²SCAN single point with band energies, 2 runs (5 atoms, 54 k-points): 6 s (bands at 11 k-points) and 8 s (bands at 36 k-points) on 4 vCPUs (AMD EPYC).", "r²SCAN+SOC single point with band energies, 4 runs (5 atoms, 54 k-points): from 11 s (bands at 2 k-points) to 22 s (bands at 31 k-points) on 4 vCPUs (Intel Xeon), summing to 63 s.", "BoltzTraP2, band interpolation and Boltzmann transport (5 atoms, 2 bands, 43 irreducible k-points): 4 s on 4 vCPUs (AMD EPYC).", "BoltzTraP2, band interpolation and search for valleys (5 atoms, 2 bands, 43 irreducible k-points): 4 s on 4 vCPUs (AMD EPYC).", "Together these used 6.4 vCPU-minutes."]}}